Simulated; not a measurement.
{"formula": "MnC4N6", "space_group": "P4_2/mnm", "property": "band gap", "method": {"name": "HSE06, without phonons or spin–orbit coupling", "program": "dft", "known_error": "We have no test on such salts of divalent manganese, and in our tests on ten ionic halides without moments, to which it gave 4 to 6 eV, HSE06 was 1.1 to 2.6 eV narrower than the measured band gap."}, "notes": ["Excitations within a partly filled d shell can absorb light far below this gap.", "The remaining notes are on the crystal's structure and ground state.", "r²SCAN can choose the wrong magnetic order, or give one to a crystal that really has none."], "values": {"band_gap_eV": 4.96, "gap_type": "indirect", "valence_top_at": "Γ", "conduction_bottom_at": "Z", "least_direct_gap_eV": 5.06, "least_direct_gap_at": "Γ"}, "structure": {"cell": {"a": 6.953, "c": 7.541}, "sites": [["Mn", "2a", 0, 0, 0], ["C", "8j", 0.302, 0.302, 0.1504], ["N", "4f", 0.2372, 0.2372, 0], ["N", "8j", 0.3494, 0.3494, 0.2918]], "relaxed_in": "r²SCAN", "starting_structure": "a calculated one from the Materials Cloud three-dimensional crystals database, as copied in the data set Massive Atomic Diversity"}, "ground_state": {"method": "r²SCAN", "program": "dft", "energy_above_hull_meV_per_atom": 301, "band_gap_eV": 2.91, "magnetic_order": "antiferromagnetic"}, "run_times": {"this_property": ["HSE06 single point with band energies (22 atoms, 3×3×3 k-mesh, bands at 6 k-points, spin-polarised): 41 s on 16 vCPUs (AMD EPYC)."]}}